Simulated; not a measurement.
{"material": "amorphous Fe₆₂B₂₁Si₁₀Mo₇", "nominal_atomic_percent": {"B": 21.0, "Fe": 62.0, "Mo": 7.0, "Si": 10.0}, "how_its_cells_were_made": "The learned potential PET-OMat-S 1.0 cooled 4 melts of about 100 atoms (starting temperature 2400 to 2600 K) at 65 to 72 K/ps, with its pressure corrected to DFT's, to 45% of their starting temperature, and then to 300 K in a few ps. VASP, in r²SCAN at one k-point, with collinear spin from a ferromagnetic start, then relaxed each glass's atoms and volume at 0 K. So fast a quench leaves more disorder than a real glass has, and the composition may really crystallise or unmix.", "cell": "Number 2 of 4. One cell's values scatter about the glass's.", "atoms_in_the_cell": {"B": 22, "Fe": 64, "Mo": 7, "Si": 10}, "structure": {"method": "A learned potential's quench, relaxed in r²SCAN by VASP.", "cubic_cell_side_angstrom": 10.306, "positions_angstrom": {"B": [[0.07, 8.57, 4.15], [7.82, 7.05, 3.23], [5.43, 5.47, 1.49], [9.67, 9.38, 5.91], [0.81, 0.37, 0.65], [5.5, 0.33, 3.5], [5.69, 9.02, 7.26], [2.21, 9.7, 3.43], [2.94, 5.29, 4.03], [5.45, 8.15, 8.95], [10.16, 3.14, 2.49], [3.39, 8.4, 1.19], [1.9, 5.59, 2.67], [9.25, 2.36, 7.85], [4.93, 4.61, 7.6], [4.27, 4.09, 9.29], [4.43, 1.1, 8.75], [5.47, 3.35, 6.47], [6.88, 3.77, 5.26], [7.49, 4.24, 9.71], [9.08, 4.62, 2.86], [2.9, 2.19, 2.06]], "Fe": [[0.49, 9.14, 2.17], [6.52, 10.1, 8.8], [5.06, 9.65, 5.34], [5.89, 2.93, 8.63], [1.87, 3.53, 3.09], [3.63, 7.37, 9.74], [3.79, 9.43, 7.97], [7.04, 7.5, 7.65], [9.89, 6.76, 2.95], [5.42, 2.35, 4.58], [1.89, 7.58, 3.78], [10.3, 1.49, 9.45], [6.77, 8.85, 3.67], [3.61, 2.82, 7.73], [1.93, 3.62, 9.23], [1.02, 0.0, 5.0], [9.42, 1.15, 5.96], [8.98, 10.1, 3.8], [6.66, 4.1, 3.02], [5.09, 5.08, 5.09], [9.85, 7.18, 0.14], [7.46, 8.06, 9.93], [2.61, 6.18, 5.9], [7.51, 9.52, 6.35], [5.93, 3.62, 0.69], [6.95, 4.88, 7.09], [4.23, 3.87, 2.77], [4.15, 9.11, 2.97], [1.22, 2.53, 0.89], [7.45, 2.3, 6.75], [3.29, 1.14, 3.99], [3.78, 2.36, 0.09], [9.35, 8.19, 7.9], [8.41, 5.94, 8.77], [4.44, 9.8, 0.01], [3.15, 5.46, 8.17], [0.97, 1.22, 2.93], [2.08, 7.65, 7.91], [2.35, 0.92, 9.22], [0.94, 2.08, 7.34], [0.38, 4.92, 1.46], [1.73, 8.94, 10.04], [2.66, 0.16, 1.49], [7.95, 2.05, 9.46], [3.76, 6.6, 2.34], [4.66, 7.05, 7.06], [4.72, 1.33, 2.02], [2.84, 8.85, 5.69], [3.28, 4.91, 0.68], [0.57, 7.62, 5.94], [3.28, 3.45, 5.31], [9.38, 3.88, 6.49], [5.52, 7.68, 1.04], [7.98, 5.38, 4.5], [8.65, 7.86, 4.96], [5.93, 6.46, 3.22], [6.61, 9.86, 1.49], [5.44, 1.06, 6.87], [3.02, 0.95, 6.45], [8.52, 3.4, 1.22], [6.94, 1.72, 2.53], [0.44, 5.87, 7.68], [1.7, 7.15, 1.35], [9.45, 9.55, 10.07]], "Mo": [[5.77, 5.8, 9.42], [0.56, 5.08, 4.58], [0.94, 9.83, 7.55], [9.72, 4.0, 9.36], [9.21, 1.04, 1.59], [7.74, 5.85, 1.27], [8.68, 2.76, 4.13]], "Si": [[1.46, 5.97, 9.74], [7.12, 0.8, 4.81], [6.52, 7.09, 5.46], [8.73, 0.28, 8.06], [0.94, 2.47, 5.02], [1.63, 4.18, 6.84], [5.99, 1.35, 0.14], [4.25, 7.35, 4.59], [8.89, 6.2, 6.46], [8.48, 8.48, 1.81]]}}, "density": {"method": "The volume that VASP's r²SCAN gave after the learned potential's quench.", "known_error": "Against 31 measured amorphous metals it was 3% high on average, and its root-mean-square error in a change was 9%.", "g_per_cm3": 7.23}}